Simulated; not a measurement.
{"material": "amorphous SiO₂/largely crystalline HfO₂ with an oxide layer of 75% V and 25% Ca", "family": "dipole layers between amorphous silica and largely crystalline hafnia", "design": {"dopant": "Ca", "codopant": "V", "share": 75}, "added_cations_1e14_per_cm2": {"Ca": 1.81, "V": 5.44}, "method": "Learned potentials made this structure. NEP89 quenched the two films, and PET-MAD relaxed them, and then, with every mass set to 25 u, melted the middle of the stack at 5000 K, held it at 3200 K for 4.5 ps, cooled it to 1400 K in 9 ps and then to 100 K, and relaxed it. r²SCAN at 500 eV (PAW, Γ point, dipole correction) then relaxed it for up to 12 steps, towards 0.12 eV/Å. Atoms tagged 0 stayed where the potentials put them, and those tagged 2 moved as one body. The undoped stacks' and crystalline oxides' values were calculated beforehand in the DFT code, with the same PAW files. A threshold shift is the vacuum step of a blank, which is the same stack with a layer of HfO₂, less this stack's.", "check_against_measurements": "This method missed its check: for six elements, differences between mean shifts were 0.32 V off, where 0.25 was allowed and predicting no change gives 0.44. That supports a large change's direction, and not its size. The other quantities are unchecked. No measured shift was compared for Ca. No measured shift was compared for V.", "limits": "There is no silicon channel, gate metal or fixed charge, and the layer was put at the interface by hand. The potentials have no explicit long-range electrostatics. PET-MAD's energies favour large dipoles more than r²SCAN's do, so it probably exaggerates differences between layers. The slab's free faces can set its gap. The melt's height is fixed by an assumed volume for each oxide, which the added thickness mostly repeats.", "note": "This is one small glass. Its step scatters from glass to glass by 0.6 to 1.2 V, depending on the layer, so only the mean of many is a prediction. A state's shares are as the DFT code divides it among the atoms, and another division would give other shares.", "zero_of_the_shifts": "The blank only adds HfO₂ to HfO₂, which should shift nothing, yet its vacuum step lies 0.26 ± 0.05 V from that of the stack with no layer, for an unknown cause. So the zero of these shifts is unsure by about that much, and those from the blank were mostly more negative than the measured ones.", "threshold_shift_of_all_cells_V": {"mean": -0.392, "standard_error": 0.072, "cells": 125, "mean_from_the_stack_with_no_layer": -0.116}, "r2SCAN": {"vacuum_step_hafnia_less_silica_eV": -0.815, "slab_gap_eV": 1.871, "highest_filled_state_shares": {"Si": 0.0, "O": 0.95, "Hf": 0.05, "V": 0.01, "Ca": 0.0}, "lowest_empty_state_shares": {"Si": 0.0, "O": 0.27, "Hf": 0.02, "V": 0.71, "Ca": 0.0}, "threshold_shift_V": -1.051, "largest_force_left_eV_per_angstrom": 0.44, "dopants": {"Ca": {"effective_coordination_number": 5.09, "oxygen_bond_angstrom": 2.326, "share_of_its_oxygens_on_Si": 0.56, "share_of_its_oxygens_on_Hf": 0.22}, "V": {"effective_coordination_number": 3.89, "oxygen_bond_angstrom": 1.735, "share_of_its_oxygens_on_Si": 0.25, "share_of_its_oxygens_on_Hf": 0.58}}, "Si_O_Si_bridges": 43, "oxygens_on_one_Si": 10, "O_O_bonds": 0}, "structure_from_the_learned_potentials": {"cell_angstrom": [10.5, 10.5, 30.0], "elements": "Si O O O O Si O Si O O O O O O O O Si O O O O Si Si O Si Si Si Si O O O O O O O O O Si O O O Si Si O O O Si O Si Si Si Si O O Si O O O O O O O Si Si O O Si Si O Si O O O O O O O Hf O O O O O O Hf Hf Hf Hf Hf Hf Hf O O Hf Hf Hf Hf Hf Hf Hf Hf Hf Hf O O O O O Hf O O O Hf O O Hf O O O O O O O O O O O O O Hf O O Hf O O O O O Hf O O O O O O O O V O V O O Ca O O O V O O O V O O O V O Ca V O", "tags": "0000011001100101111111111000100010000001101111100111010010010100111111102211121211121211122221211111122122122111212211122212221222112222111221121111111111111111111111111", "positions_angstrom": [[9.438, 1.567, 7.563], [3.667, 6.087, 7.723], [10.252, 8.343, 5.943], [7.912, 2.169, 7.716], [0.241, 3.894, 8.845], [0.369, 9.1, 11.967], [3.4, 7.844, 15.043], [0.986, 3.529, 7.471], [6.335, 0.138, 7.478], [5.711, 7.612, 12.095], [4.127, 0.534, 11.162], [3.45, 8.221, 9.246], [4.907, 9.695, 5.586], [1.073, 2.093, 11.096], [9.073, 8.654, 8.442], [10.248, 5.595, 12.94], [1.27, 5.395, 12.329], [6.553, 0.744, 12.298], [1.07, 5.47, 10.717], [2.522, 1.336, 13.141], [1.968, 9.479, 12.211], [6.34, 8.0, 10.628], [6.716, 0.964, 13.942], [10.165, 8.534, 13.296], [10.248, 5.004, 9.882], [6.342, 1.71, 7.833], [2.511, 9.424, 8.656], [1.383, 8.343, 6.146], [10.214, 6.617, 15.72], [2.467, 2.821, 7.594], [5.47, 8.047, 7.526], [5.261, 2.635, 7.017], [5.12, 4.835, 11.506], [9.355, 0.16, 6.783], [1.267, 4.969, 6.797], [10.402, 2.577, 6.707], [9.43, 6.233, 9.183], [3.481, 10.419, 5.998], [10.253, 1.352, 8.957], [1.751, 10.383, 9.689], [5.61, 6.875, 9.68], [2.72, 5.62, 6.476], [3.118, 6.458, 14.317], [8.52, 3.626, 13.342], [6.021, 1.578, 9.535], [6.081, 9.552, 10.299], [1.378, 2.381, 12.672], [7.583, 8.795, 6.198], [6.082, 9.27, 6.663], [5.734, 0.563, 10.818], [3.253, 0.02, 12.448], [9.285, 7.738, 9.752], [2.229, 6.995, 5.712], [10.191, 10.468, 11.338], [9.071, 9.065, 6.854], [2.196, 9.582, 5.428], [0.157, 2.146, 13.716], [1.453, 8.596, 7.752], [3.56, 4.339, 5.81], [7.935, 7.799, 10.645], [3.37, 10.364, 7.638], [0.063, 8.073, 10.709], [4.518, 7.212, 8.535], [3.714, 2.834, 6.497], [0.475, 5.531, 18.706], [9.162, 4.37, 10.922], [9.275, 2.674, 14.382], [8.874, 4.877, 12.435], [1.832, 3.924, 12.73], [0.54, 0.826, 10.246], [8.966, 9.161, 16.434], [3.457, 1.497, 5.567], [0.259, 9.811, 22.546], [3.763, 2.037, 22.754], [6.881, 9.155, 18.477], [2.005, 3.197, 20.929], [3.878, 0.737, 18.661], [7.262, 0.565, 24.135], [5.615, 8.614, 20.894], [7.258, 9.811, 22.548], [6.57, 10.298, 15.129], [1.104, 3.347, 17.068], [2.038, 5.694, 20.678], [5.51, 6.972, 24.566], [2.335, 7.125, 19.288], [3.761, 0.564, 24.133], [7.573, 0.017, 17.091], [10.383, 10.289, 20.539], [5.819, 7.583, 19.202], [2.01, 8.402, 23.03], [9.011, 3.156, 23.05], [9.009, 4.53, 24.519], [2.011, 1.715, 24.57], [7.33, 10.2, 20.473], [5.51, 8.402, 23.03], [0.4, 4.321, 20.323], [3.619, 4.407, 20.539], [7.309, 4.441, 20.164], [2.086, 1.83, 18.412], [3.638, 9.963, 20.325], [5.393, 1.976, 19.102], [7.26, 5.822, 24.145], [3.76, 5.822, 24.144], [3.876, 8.468, 18.931], [9.01, 6.971, 24.565], [5.509, 9.776, 24.497], [5.402, 0.654, 20.663], [2.008, 4.53, 24.519], [5.511, 3.154, 23.051], [5.876, 1.721, 16.958], [3.585, 3.275, 18.807], [2.285, 5.369, 15.144], [0.26, 5.821, 24.143], [4.653, 4.14, 16.204], [3.758, 4.562, 22.565], [0.261, 0.565, 24.133], [9.072, 1.422, 17.102], [5.539, 3.42, 20.836], [7.198, 1.099, 18.898], [0.259, 4.563, 22.564], [5.51, 4.53, 24.519], [7.261, 4.564, 22.564], [2.091, 8.513, 20.831], [0.26, 2.04, 22.755], [9.013, 9.774, 24.498], [2.009, 6.971, 24.564], [3.357, 1.708, 16.077], [3.76, 7.285, 22.748], [0.259, 7.285, 22.747], [9.01, 8.401, 23.03], [8.565, 3.825, 18.367], [8.893, 0.919, 20.916], [2.012, 3.154, 23.05], [9.011, 1.714, 24.572], [7.26, 7.285, 22.747], [7.262, 2.04, 22.756], [1.086, 8.094, 17.993], [9.042, 3.83, 20.924], [1.095, 5.323, 16.716], [5.513, 1.714, 24.572], [2.011, 9.777, 24.498], [9.754, 9.986, 18.618], [8.946, 8.83, 20.908], [3.756, 9.81, 22.545], [0.613, 9.135, 15.57], [0.22, 2.551, 19.109], [4.72, 5.965, 13.975], [9.548, 8.02, 14.977], [4.413, 5.994, 19.587], [4.699, 5.132, 17.681], [7.498, 5.723, 12.605], [1.433, 0.272, 17.271], [5.574, 8.353, 14.384], [1.825, 0.536, 20.073], [7.206, 6.308, 19.876], [2.911, 5.772, 17.664], [9.686, 2.912, 17.539], [5.963, 4.116, 18.49], [4.205, 9.96, 13.587], [2.322, 6.502, 12.861], [0.294, 9.436, 17.275], [7.976, 7.72, 14.621], [9.505, 3.521, 15.754], [5.542, 6.504, 17.294], [5.743, 5.837, 12.538], [5.586, 2.129, 14.286], [2.645, 10.0, 15.3], [4.816, 2.432, 15.827], [8.212, 1.439, 14.426]]}, "structure_after_r2SCAN": {"cell_angstrom": [10.5, 10.5, 30.0], "elements": "Si O O O O Si O Si O O O O O O O O Si O O O O Si Si O Si Si Si Si O O O O O O O O O Si O O O Si Si O O O Si O Si Si Si Si O O Si O O O O O O O Si Si O O Si Si O Si O O O O O O O Hf O O O O O O Hf Hf Hf Hf Hf Hf Hf O O Hf Hf Hf Hf Hf Hf Hf Hf Hf Hf O O O O O Hf O O O Hf O O Hf O O O O O O O O O O O O O Hf O O Hf O O O O O Hf O O O O O O O O V O V O O Ca O O O V O O O V O O O V O Ca V O", "tags": "0000011001100101111111111000100010000001101111100111010010010100111111102211121211121211122221211111122122122111212211122212221222112222111221121111111111111111111111111", "positions_angstrom": [[9.438, 1.567, 7.563], [3.667, 6.087, 7.723], [10.252, 8.343, 5.943], [7.912, 2.169, 7.716], [0.241, 3.894, 8.845], [0.286, 9.15, 11.972], [3.369, 7.677, 15.039], [0.986, 3.529, 7.471], [6.335, 0.138, 7.478], [5.638, 7.535, 12.03], [4.132, 0.382, 11.101], [3.45, 8.221, 9.246], [4.907, 9.695, 5.586], [1.054, 2.104, 11.04], [9.073, 8.654, 8.442], [10.011, 5.743, 12.763], [1.082, 5.468, 12.284], [6.58, 0.592, 12.165], [1.022, 5.507, 10.672], [2.668, 1.502, 12.949], [1.856, 9.587, 12.282], [6.34, 7.935, 10.596], [6.771, 0.823, 13.798], [10.07, 8.616, 13.312], [10.222, 4.993, 9.849], [6.342, 1.71, 7.833], [2.511, 9.424, 8.656], [1.383, 8.343, 6.146], [9.932, 6.308, 15.56], [2.467, 2.821, 7.594], [5.47, 8.047, 7.526], [5.261, 2.635, 7.017], [4.683, 4.897, 11.3], [9.355, 0.16, 6.783], [1.267, 4.969, 6.797], [10.402, 2.577, 6.707], [9.43, 6.233, 9.183], [3.481, 10.419, 5.998], [10.253, 1.352, 8.957], [1.732, 10.357, 9.699], [5.635, 6.811, 9.631], [2.72, 5.62, 6.476], [2.969, 6.348, 14.271], [8.612, 3.57, 13.243], [5.997, 1.545, 9.511], [6.08, 9.463, 10.179], [1.384, 2.402, 12.598], [7.583, 8.795, 6.198], [6.082, 9.27, 6.663], [5.724, 0.46, 10.732], [3.23, 0.047, 12.426], [9.28, 7.735, 9.752], [2.229, 6.995, 5.712], [10.116, 10.493, 11.302], [9.071, 9.065, 6.854], [2.196, 9.582, 5.428], [0.227, 1.987, 13.662], [1.453, 8.596, 7.752], [3.56, 4.339, 5.81], [7.936, 7.748, 10.664], [3.37, 10.364, 7.638], [0.036, 8.095, 10.728], [4.518, 7.212, 8.535], [3.714, 2.834, 6.497], [0.206, 5.293, 18.428], [9.123, 4.291, 10.815], [9.323, 2.557, 14.245], [8.731, 4.82, 12.289], [1.587, 3.989, 12.712], [0.525, 0.817, 10.235], [8.844, 8.947, 16.076], [3.457, 1.497, 5.567], [-0.057, 9.389, 22.274], [3.447, 1.615, 22.482], [6.542, 8.845, 18.234], [1.674, 2.814, 20.545], [3.506, 0.407, 18.458], [6.946, 0.143, 23.862], [5.261, 8.222, 20.632], [6.942, 9.389, 22.275], [6.619, 10.138, 14.934], [0.962, 2.98, 17.05], [1.714, 5.338, 20.462], [5.194, 6.55, 24.293], [1.95, 6.757, 19.048], [3.445, 0.141, 23.861], [7.434, -0.238, 17.024], [10.1, 9.62, 20.189], [5.502, 7.235, 18.932], [1.694, 7.98, 22.758], [8.695, 2.733, 22.778], [8.693, 4.107, 24.247], [1.696, 1.293, 24.298], [7.056, 9.833, 20.242], [5.194, 7.98, 22.758], [0.054, 4.035, 20.077], [3.326, 4.078, 20.28], [6.988, 4.101, 19.906], [1.753, 1.56, 18.459], [3.337, 9.549, 20.083], [5.077, 1.607, 18.886], [6.944, 5.4, 23.872], [3.444, 5.4, 23.872], [3.522, 8.089, 18.651], [8.694, 6.549, 24.293], [5.193, 9.354, 24.225], [5.1, 0.249, 20.404], [1.692, 4.107, 24.247], [5.195, 2.732, 22.779], [5.601, 1.357, 16.786], [3.339, 2.954, 18.561], [2.081, 5.24, 15.011], [-0.056, 5.399, 23.871], [4.362, 3.818, 15.973], [3.442, 4.14, 22.293], [-0.055, 0.143, 23.861], [8.736, 1.324, 16.769], [5.22, 3.038, 20.581], [6.954, 0.856, 18.768], [-0.057, 4.141, 22.291], [5.194, 4.108, 24.246], [6.945, 4.142, 22.292], [1.823, 8.101, 20.641], [-0.056, 1.618, 22.482], [8.697, 9.352, 24.226], [1.693, 6.549, 24.291], [3.224, 1.37, 15.643], [3.444, 6.863, 22.476], [-0.057, 6.863, 22.474], [8.694, 7.979, 22.758], [8.32, 3.68, 18.12], [8.716, 0.365, 20.682], [1.696, 2.732, 22.778], [8.695, 1.292, 24.3], [6.944, 6.863, 22.475], [6.946, 1.618, 22.484], [0.554, 8.147, 18.377], [8.717, 3.476, 20.669], [0.78, 4.898, 16.449], [5.197, 1.292, 24.3], [1.695, 9.354, 24.226], [9.142, 9.804, 18.273], [8.608, 8.296, 20.608], [3.44, 9.388, 22.273], [0.646, 8.525, 15.711], [-0.222, 2.236, 18.941], [4.534, 5.819, 13.827], [9.339, 7.724, 14.785], [4.128, 5.641, 19.38], [4.391, 4.771, 17.456], [7.218, 5.401, 12.336], [1.024, 0.128, 17.107], [5.483, 8.257, 14.276], [1.478, 0.103, 19.925], [6.871, 5.963, 19.633], [2.602, 5.433, 17.481], [9.446, 2.695, 17.384], [5.681, 3.768, 18.232], [4.09, 9.897, 13.585], [2.125, 6.562, 12.858], [0.009, 9.213, 17.114], [7.807, 7.396, 14.333], [9.597, 3.454, 15.605], [5.225, 6.15, 17.065], [5.488, 5.726, 12.359], [5.632, 1.978, 14.125], [2.467, 9.723, 15.252], [4.66, 2.126, 15.579], [8.268, 1.335, 14.182]]}, "run_times": ["melt and quench of 2 cells with the learned potential PET-MAD, 64 runs (169 atoms): 3,159 to 12,857 s each on 4 vCPUs (AMD EPYC, Intel Xeon).", "r²SCAN relaxation, 128 runs (169 atoms): 112 to 1,063 s each on 16 vCPUs (AMD EPYC, Intel Xeon).", "HSE06 single point, 4 runs (169 atoms): 953 to 1,256 s each on 16 vCPUs (AMD EPYC, Intel Xeon)."]}